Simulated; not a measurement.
{"formula": "Hf2(PO4)2(SO4)", "space_group": "Cc", "property": "surface energy and band edges", "of": {"face": "(1 1 -1)", "terminations": ["2 O, with P2O4 at 1.30 Å beneath it as cut", "2 O, with PO4S at 1.27 Å beneath it as cut"]}, "method": {"name": "r²SCAN on a slab", "program": "dft"}, "notes": ["The cut parts a slightly buckled plane of atoms, and a face that ends in the whole plane can have very different values.", "The cut breaks 4.9 Hf–O (1.98 to 2.14 Å) bonds per nm², for the two new faces together.", "The slab's two sides differ, so its energy and stress are their means, and any pair of numbers is in the order of the terminations.", "The slab is bare and stoichiometric. A learned potential (PET-OMat) chose its cut.", "The values leave out spin–orbit coupling.", "The remaining notes are on the crystal's structure and ground state.", "The gap in r²SCAN is typically 20 to 30% too narrow, by our tests."], "caution": "Some of these results are doubtful; see the notes after them.", "values": {"mean_surface_energy_J_per_m2": null, "ionisation_energy_eV": null, "electron_affinity_eV": null}, "structure": {"cell": {"a": 15.363, "b": 8.843, "c": 9.178, "beta": 124.27}, "sites": [["Hf", "4a", 0, 0.2397, 0], ["Hf", "4a", 0.2163, 0.2516, 0.6455], ["P", "4a", 0.1081, 0.0335, 0.8229], ["P", "4a", 0.2479, 0.3921, 0.3245], ["S", "4a", 0.4642, 0.1054, 0.8215], ["O", "4a", 0.0383, 0.1346, 0.8528], ["O", "4a", 0.0341, 0.0641, 0.1603], ["O", "4a", 0.0578, 0.3263, 0.4772], ["O", "4a", 0.1481, 0.3238, 0.1642], ["O", "4a", 0.1771, 0.0674, 0.483], ["O", "4a", 0.1761, 0.1324, 0.7888], ["O", "4a", 0.2485, 0.3671, 0.49], ["O", "4a", 0.2497, 0.4378, 0.7953], ["O", "4a", 0.3451, 0.3168, 0.3492], ["O", "4a", 0.3718, 0.1765, 0.804], ["O", "4a", 0.4614, 0.0576, 0.3474], ["O", "4a", 0.4623, 0.1299, 0.6622]], "relaxed_in": "r²SCAN", "starting_structure": "a calculated one from the Materials Project", "slab": {"atoms": 102, "thickness_A": 19.1, "surface_cell": {"a": 8.86, "b": 9.13, "gamma": 89.8}}}, "ground_state": {"method": "r²SCAN", "program": "dft", "energy_above_hull_meV_per_atom": 0, "magnetic_order": "none"}, "notes_on_the_results": {"notes": ["As cut, the slab has an electric field inside, from a polar cut or from charge that passes between its sides, and it wasn't relaxed. Another termination of this face needn't have one. Such a field tilts a slab's levels, and makes its energy depend on its thickness. So its figures are unreliable, and none is given as a value."], "on_the_method": {"known_error": "None applies, since it gives no value."}}, "run_times": {"this_property": ["The learned potential PET-OMat, first guess at the structure, which DFT may not use (34 atoms): 11 s on 4 vCPUs (Intel Xeon).", "The learned potential PET-OMat, screening and relaxations of candidate slabs, 7 runs: from 2.4 min (at most 128 atoms, 1 face) to 23 min (at most 128 atoms, 12 faces) on 16 vCPUs, summing to 47 min.", "r²SCAN single point, 26 runs: from 13 s (34 atoms, 36 k-points) to 19 min (170 atoms, 35 k-points, cell with vacuum) on 16 vCPUs, summing to 1.7 h.", "r²SCAN relaxation in a fixed cell, 3 runs (cell with vacuum): from 2.7 min (68 atoms, 4 k-points, 28 steps) to 3.6 min (102 atoms, 20 k-points, 5 steps) on 16 vCPUs, summing to 9.4 min.", "r²SCAN single point with band energies (102 atoms, 42 k-points, bands at 17 k-points, cell with vacuum): 5.0 min on 16 vCPUs (AMD EPYC).", "r²SCAN single point with band energies (34 atoms, 16 k-points, bands at 1 k-point): 28 s on 4 vCPUs (Intel Xeon).", "HSE06 single point with band energies (34 atoms, 16 k-points, bands at 3 k-points): 83 s on 16 vCPUs (Intel Xeon).", "HSE06 single point (68 atoms, 9 k-points, cell with vacuum): 4.8 min on 16 vCPUs (Intel Xeon).", "Together these used 46 vCPU-hours.", "These runs were for 6 cuts of its faces together."]}}